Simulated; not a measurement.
{"formula": "SrSbF5", "space_group": "Pbcm", "property": "Mössbauer parameters", "of": {"nucleus": "121Sb"}, "method": {"name": "r²SCAN", "program": "dft", "known_error": "In our tests its isomer shifts missed 16 measured ones by 0.5 mm/s on average, and its quadrupole couplings missed 83 measured ones of various elements, three of them Sb's, by 10% in the median."}, "notes": ["The parameters are for atoms at rest. Velocities are for the γ ray of 37.13 keV. The coupling is eQVzz, for the ground level's tabulated quadrupole moment Q of −543 mb (Stone, IAEA, INDC(NDS)-0833, 2021).", "The isomer shift is against InSb, from the density at the nucleus by a straight line that is fitted to the measured shifts of 16 sites. In our tests that line put InSb itself at +0.47 mm/s, and not at zero. How well it ranks similar crystals hasn't been tested.", "Spin–orbit coupling is left out, which can move the gradients at and beside Sb. In our tests it moved some heavy elements' by next to nothing, and Bi's in Bi₂Se₃ by over half.", "The remaining notes are on the crystal's structure and ground state.", "The gap of a halide in r²SCAN is typically 25 to 35% too narrow, by our tests."], "caution": "The crystal's structure or ground state is in some doubt; see the notes after the results.", "values": {"sites": {"Sb": {"isomer_shift_mm_per_s": -6.27, "quadrupole_coupling_mm_per_s": 13.94, "Vzz_1e21_V_per_m2": -31.8, "asymmetry": 0.21, "Vzz_axis": "towards a neighbouring F"}}}, "structure": {"cell": {"a": 4.403, "b": 8.801, "c": 11.179}, "sites": [["Sr", "4c", 0.013, 0.25, 0], ["Sb", "4d", 0.3922, 0.0541, 0.25], ["F", "4d", 0.0764, 0.2146, 0.25], ["F", "8e", 0.0897, 0.5117, 0.6129], ["F", "8e", 0.4743, 0.703, 0.1119]], "relaxed_in": "r²SCAN", "starting_structure": "a measured one from the Crystallography Open Database"}, "ground_state": {"method": "r²SCAN", "program": "dft", "energy_above_hull_meV_per_atom": 0, "magnetic_order": "none"}, "notes_on_the_results": {"notes": ["By Löwdin's projections, Sb's valence shell holds 1.71 s and 1.52 p electrons, of which the p orbital along the axis of Vzz holds 0.67 electrons, and the two across it 0.42 each on average. These counts move charge from anions to cations, so they compare only between sites with like neighbours, and to about 0.03 electron. In our tests such counts followed large changes of a gradient, but not always those of about 10%. In a few test crystals an s electron was worth about −19 mm/s of shift, and a p electron +1.", "The remaining notes are on the crystal's structure and ground state.", "Learned potentials relaxed some other structures of this formula and put them higher, and DFT didn't calculate them, so one may still be lower."]}, "run_times": {"this_property": ["r²SCAN single point with electric field gradients (28 atoms, 108 k-points): 12 s on 16 vCPUs (AMD EPYC).", "r²SCAN single point (28 atoms, 108 k-points): 16 s on 16 vCPUs (AMD EPYC).", "Together these used 7.5 vCPU-minutes."]}}